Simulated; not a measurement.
{"formula": "RuRh5Pt2", "space_group": "I4/mmm", "property": "relaxed structure and formation energy", "method": {"name": "r²SCAN", "program": "dft", "known_error": "On alloys and other crystals with few anions or none in our tests, it missed measured formation enthalpies by 0.05 eV per atom and volumes by 1.5% on average. Its competing phases and elements may have used any of our builds. Put on one zero, their energies agreed within 0.13 meV per atom in nine of ten, but about one magnetic run in fifty ended in another state."}, "notes": ["A learned potential took the relaxation's first steps, and DFT finished it. No distortion of lower symmetry was looked for, except any that an order of spins or orbitals brings, so the crystal may be unstable against one.", "The values with spin–orbit coupling rest on a further run, with no atom moved. All the others leave it out.", "The hull is built from a list of measured and predicted phases of these elements, in the same method. Most of those were relaxed by a learned potential and then loosely by DFT, which in a few left the potential's cell as it was.", "In our tests the cohesive energies of 22 transition metals missed by 0.4 eV per atom on average, and a compound carries its elements' errors in proportion.", "The states at the Fermi level are averaged over about 0.1 eV.", "A label such as Rh1 counts that element's sites, in the structure's order.", "The formation energy is relative to hcp Ru, fcc Rh and fcc Pt.", "Our list of phases has no other structure of this formula, so none was compared."], "values": {"formation_energy_eV_per_atom": -0.024, "energy_above_hull_meV_per_atom": 8, "cohesive_energy_eV_per_atom": 5.63, "band_gap_eV": 0.0, "states_at_fermi_level_per_eV_per_atom": 1.1, "unenhanced_sommerfeld_coefficient_mJ_per_K2_per_mol_of_atoms": 2.58, "density_g_per_cm3": 14.83, "volume_Å3_per_atom": 14.08, "magnetic_order": "none", "formation_energy_with_spin_orbit_eV_per_atom": -0.024, "band_gap_with_spin_orbit_eV": 0.0, "states_at_fermi_level_with_spin_orbit_per_eV_per_atom": 1.1, "dimensions_of_bonding": 3, "is_polar": false, "nearest_neighbours_Å": {"Rh–Rh": 2.66, "Ru–Rh": 2.66, "Pt–Pt": 2.7}, "neighbours": {"Ru": "12 Rh (8 at 2.66 and 4 at 2.70 Å) [cuboctahedron]", "Rh1": "8 Rh at 2.66 Å and 4 Ru at 2.70 Å [cuboctahedron]", "Rh2": "2 Ru at 2.66 Å, 6 Rh (2 at 2.66 and 4 at 2.70 Å) and 4 Pt (2 at 2.76 and 2 at 2.79 Å) [cuboctahedron]", "Pt": "4 Pt at 2.70 Å and 8 Rh (4 at 2.76 and 4 at 2.79 Å) [cuboctahedron]"}, "shortest_distances_of_other_pairs_Å": {"Ru–Ru": 3.82, "Ru–Pt": 3.88}, "lowest_mixture_of_other_formulas": [{"formula": "Rh3Pt", "space_group": "I4/mmm", "share_of_atoms": 0.5, "formation_energy_eV_per_atom": -0.023, "structure_is_from": "the Materials Project"}, {"formula": "RuRh2Pt", "space_group": "P4/mmm", "share_of_atoms": 0.5, "formation_energy_eV_per_atom": -0.04, "structure_is_from": "our own calculations"}], "energy_above_that_mixture_meV_per_atom": 8}, "structure": {"cell": {"a": 3.823, "c": 15.414}, "sites": [["Ru", "2a", 0, 0, 0], ["Rh", "2b", 0, 0, 0.5], ["Rh", "8g", 0, 0.5, 0.1196], ["Pt", "4e", 0, 0, 0.2516]], "relaxed_in": "r²SCAN", "before_relaxation": {"source": "a calculated one from the Alexandria database", "space_group": "I4/mmm", "cell": {"a": 3.86, "c": 15.565}, "sites": [["Ru", "2a", 0, 0, 0], ["Rh", "2b", 0, 0, 0.5], ["Rh", "8g", 0, 0.5, 0.1199], ["Pt", "4e", 0, 0, 0.2515]]}}, "notes_on_the_results": {"notes": ["No lower state came from starting with parallel or opposed spins. The first, coarse run had moments, which died in the relaxation."]}, "run_times": {"relaxation_and_ground_state": ["The learned potential PET-MAD, first guess at the structure, which DFT may not use (8 atoms): 14 s on 4 vCPUs (AMD EPYC).", "r²SCAN single point, 17 runs: from 8 s (8 atoms, 392 k-points, light settings) to 38 s (8 atoms, 400 k-points, spin-polarised, light settings) on 4 vCPUs (AMD EPYC), summing to 4.8 min.", "r²SCAN single point, 2 runs (16 atoms, spin-polarised, light settings): 15 s (200 k-points) and 32 s (288 k-points) on 16 vCPUs (AMD EPYC).", "r²SCAN relaxation, 2 runs (8 atoms, 400 k-points, spin-polarised, 6 steps): 9 to 15 s each on 16 vCPUs (AMD EPYC).", "r²SCAN single point with band energies (8 atoms, 400 k-points, bands at 172 k-points): 21 s on 4 vCPUs (AMD EPYC).", "r²SCAN single point with density of states (8 atoms, 243 k-points, 1,944-point k-mesh for the density of states): 17 s on 4 vCPUs (AMD EPYC).", "r²SCAN+SOC single point with density of states (8 atoms, 243 k-points, 1,944-point k-mesh for the density of states): 17 s on 16 vCPUs (AMD EPYC).", "Together these used 46 vCPU-minutes."]}}